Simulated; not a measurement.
{"formula": "TeO3", "space_group": "R-3c", "property": "point defect", "of": {"defect": "Sb on Te's site"}, "method": {"name": "HSE06 supercell at one k-point, with the atoms held where r²SCAN left them after a search in PBEsol, and corrected for its size", "program": "VASP 6.6.1, with our DFT code for the band gap and the permittivities, and pydefect 0.10.1 for the correction", "known_error": "Only two deep acceptors' levels were checked, which were 0.06 and 0.13 eV deeper than measured; it binds localised holes less deeply than our study in r²SCAN, by up to 2 eV in the widest gaps."}, "notes": ["Charges from +1 to −1 were calculated, in a supercell of 64 atoms whose images lie 9.9 Å apart. There, at one mean-value k-point, away from Γ, VASP relaxed seven defect structures with PBEsol, and then, with r²SCAN, the best at each charge that the defect held. A relaxation stops, often at its first step in the second functional, once it is predicted to gain under 4 meV more in the first or 8 meV in the second, and that gain is counted. One that runs out of steps may have up to 50 meV left. The size correction (after Kumagai and Oba) uses a static permittivity of 11.6 to 14.7 by axis.", "VASP then ran HSE06 on three of the defect's structures and on the perfect cell, with the atoms held. Those are the states that were stable in r²SCAN or might become so, and the hybrid hasn't tested any other charge. The valence-band top is the perfect cell's highest level, moved by r²SCAN's step from its k-point to the true top, and the gap of 2.9 eV is HSE06's by our DFT code. These values leave out spin–orbit coupling, which hardly changes the ground state's gap.", "Only the nearest neighbours are listed, so longer bonds may be left out.", "The remaining notes are on the crystal's structure and ground state.", "The gap in r²SCAN is typically 20 to 30% too narrow, by our tests."], "caution": "Some of these results are doubtful; see the notes after them.", "values": {"host_band_gap_eV": 2.93, "stable_charges": [0, -1], "further_charges_may_be_stable": true, "transition_levels": [{"charges": "0/-1", "above_valence_band_eV": 0.83, "below_conduction_band_eV": 2.1}]}, "structure": {"cell": {"a": 4.945, "c": 13.079}, "sites": [["Te", "6b", 0, 0, 0], ["O", "18e", 0.3644, 0, 0.25]], "relaxed_in": "r²SCAN", "starting_structure": "a measured one from the Crystallography Open Database"}, "ground_state": {"method": "r²SCAN", "program": "our DFT code", "energy_above_hull_meV_per_atom": 0, "magnetic_order": "none"}, "notes_on_the_results": {"notes": ["As the Fermi level rises through the gap, the defect's charge goes from 0 to −1. (0/−1) lies 0.83 eV above the valence-band top and 2.10 eV below the conduction-band bottom. No positive state was found to be stable in the gap (but no starting structure put a second hole into the first one's distortion).", "Counting from the valence-band top, the study from r²SCAN's energies, in the same gap, has (0/−1) at 1.03 eV. That study's energy at a charge of 0 isn't plain r²SCAN's, whose self-interaction tends to spread a carrier. The trapped hole's energy is taken from its orbital, as calculated in the same structure without that carrier.", "At a charge of −1, it has 6 O at 1.95 Å, where Te had 6 O at 1.92 Å. At a charge of 0, with one unpaired electron and 78% of the atoms' spin on one O, it has 6 O at 1.92 to 2.08 Å, where Te had 6 O at 1.92 Å.", "At a charge of +1, HSE06 leaves a force of 1.0 eV/Å, net of any in the perfect cell, on an atom of a localised state that misses being stable by 0.02 eV, so that state might gain up to some tenths of an eV by relaxing. With self-interaction taken out, the study in r²SCAN traps a hole 1.03 eV from the valence-band top, at a charge of 0. Methods can differ by half an eV or more on such a carrier, even on one structure.", "HSE06 often makes so wide a gap too narrow, by a few tenths of an eV or, in the widest, by over 2 eV, so levels may lie further from one edge or both than is given, and one just inside the true gap may be missed."]}, "run_times": {"this_property": ["Our DFT code, r²SCAN single point (8 atoms, 100 k-points): 5 s on 4 vCPUs (AMD EPYC).", "Our DFT code, HSE06 single point with band energies (8 atoms, 100 k-points, bands at 2 k-points): 22 s on 16 vCPUs (AMD EPYC).", "Our DFT code, r²SCAN single point with band energies (8 atoms, 6×6×6 k-mesh, bands at 4 k-points): 5 s on 4 vCPUs (AMD EPYC).", "Our DFT code, r²SCAN DFPT Γ-point phonons, permittivity and Born charges with their ground state (8 atoms, 196 k-points, 196-point k-mesh for the density and further k-points of its own for the field's response): 22 s on 16 vCPUs (AMD EPYC).", "pydefect, finite-size charge corrections, 12 runs: 2 to 3 s each on 4 vCPUs (AMD EPYC), summing to 31 s.", "Its runs, timed or not, include those on the perfect crystal, and the semilocal search for the defect's structures."]}}